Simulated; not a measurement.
{"formula": "Ba2IrCuN", "space_group": "P4/mmm", "property": "relaxed structure and formation energy", "method": {"name": "r²SCAN+rVV10", "program": "dft"}, "notes": ["A learned potential took the relaxation's first steps, and DFT finished it. No distortion of lower symmetry was looked for, except any that an order of spins or orbitals brings, so the crystal may be unstable against one.", "The values with spin–orbit coupling rest on a further run, with no atom moved. All the others leave it out.", "The hull is built from a list of measured and predicted phases of these elements, in the same method. Most of those were relaxed by a learned potential and then loosely by DFT, which in a few left the potential's cell as it was.", "In our tests the cohesive energies of 22 transition metals missed by 0.4 eV per atom on average, and a compound carries its elements' errors in proportion.", "The states at the Fermi level are averaged over about 0.1 eV.", "The formation energy is relative to bcc Ba, fcc Ir, fcc Cu and N₂ molecules.", "Our list of phases has no other structure of this formula, so none was compared."], "values": {"formation_energy_eV_per_atom": -0.427, "energy_above_hull_meV_per_atom": 36, "cohesive_energy_eV_per_atom": 4.62, "band_gap_eV": 0.0, "states_at_fermi_level_per_eV_per_atom": 0.37, "unenhanced_sommerfeld_coefficient_mJ_per_K2_per_mol_of_atoms": 0.88, "density_g_per_cm3": 7.43, "volume_Å3_per_atom": 24.33, "magnetic_order": "none", "formation_energy_with_spin_orbit_eV_per_atom": -0.42, "band_gap_with_spin_orbit_eV": 0.0, "states_at_fermi_level_with_spin_orbit_per_eV_per_atom": 0.37, "dimensions_of_bonding": 3, "is_polar": false, "nearest_neighbours_Å": {"Ir–N": 1.88, "Ba–N": 2.85, "Ba–Cu": 3.41}, "neighbours": {"Ba": "2 N at 2.85 Å (180° apart), 4 Ir at 3.41 Å and 4 Cu at 3.41 Å", "Ir": "2 N at 1.88 Å (180° apart) and 8 Ba at 3.41 Å", "Cu": "8 Ba at 3.41 Å", "N": "2 Ir at 1.88 Å (180° apart) and 4 Ba at 2.85 Å [NIr₂Ba₄ octahedron]"}, "shortest_distances_of_other_pairs_Å": {"Ba–Ba": 3.75, "Ir–Ir": 3.75, "Cu–Cu": 3.75}, "lowest_mixture_of_other_formulas": [{"formula": "BaIrN", "space_group": "P4/mmm", "share_of_atoms": 0.32, "formation_energy_eV_per_atom": -0.712, "structure_is_from": "our own calculations"}, {"formula": "Ba2N", "space_group": "R-3m", "share_of_atoms": 0.28, "formation_energy_eV_per_atom": -0.637, "structure_is_from": "the Materials Project"}, {"formula": "Ba8Ir7", "space_group": "P-6m2", "share_of_atoms": 0.2, "formation_energy_eV_per_atom": -0.282, "structure_is_from": "our own calculations"}, {"formula": "Cu", "share_of_atoms": 0.2}], "energy_above_that_mixture_meV_per_atom": 36}, "structure": {"cell": {"a": 5.692, "c": 3.754}, "sites": [["Ba", "2e", 0, 0.5, 0.5], ["Ir", "1a", 0, 0, 0], ["Cu", "1c", 0.5, 0.5, 0], ["N", "1b", 0, 0, 0.5]], "relaxed_in": "r²SCAN+rVV10", "before_relaxation": {"source": "a calculated one from the Open Quantum Materials Database", "space_group": "P4/mmm", "cell": {"a": 5.771, "c": 3.795}, "sites": [["Ba", "2e", 0, 0.5, 0.5], ["Ir", "1a", 0, 0, 0], ["Cu", "1c", 0.5, 0.5, 0], ["N", "1b", 0, 0, 0.5]]}}, "notes_on_the_results": {"notes": ["No lower state came from starting with parallel spins."], "on_the_method": {"known_error": "On compounds with a large volume per atom in our tests, it missed measured formation enthalpies by 0.06 eV per atom and volumes by 1.7% on average. Its competing phases and elements may have used any of our builds. Put on one zero, their energies agreed within 0.13 meV per atom in nine of ten, but about one magnetic run in fifty ended in another state."}}, "run_times": {"relaxation_and_ground_state": ["The learned potential PET-MAD, first guess at the structure, which DFT may not use (5 atoms): 14 s on 4 vCPUs (AMD EPYC).", "r²SCAN+rVV10 single point, 5 runs (5 atoms): from 6 s (250 k-points, spin-polarised, light settings) to 11 s (648 k-points) on 4 vCPUs (AMD EPYC), summing to 42 s.", "r²SCAN+rVV10 relaxation (5 atoms, 300 k-points, 5 steps): 14 s on 4 vCPUs (AMD EPYC).", "r²SCAN+rVV10 relaxation (5 atoms, 648 k-points, 3 steps): 8 s on 16 vCPUs (AMD EPYC).", "r²SCAN+rVV10 single point with band energies (5 atoms, 350 k-points, bands at 165 k-points): 12 s on 4 vCPUs (AMD EPYC).", "r²SCAN+rVV10 single point with density of states (5 atoms, 200 k-points, 1,600-point k-mesh for the density of states): 13 s on 4 vCPUs (AMD EPYC).", "r²SCAN+rVV10+SOC single point with density of states (5 atoms, 200 k-points, 1,600-point k-mesh for the density of states): 22 s on 16 vCPUs (Intel Xeon).", "Together these used 14 vCPU-minutes."]}}